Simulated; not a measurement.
{"material": "amorphous SiO₂/largely crystalline HfO₂ with an oxide layer of 50% Ce and 50% In", "family": "dipole layers between amorphous silica and largely crystalline hafnia", "design": {"dopant": "Ce", "codopant": "In", "share": 50}, "added_cations_1e14_per_cm2": {"Ce": 3.63, "In": 3.63}, "method": "Learned potentials made this structure. NEP89 quenched the two films, and PET-MAD relaxed them, and then, with every mass set to 25 u, melted the middle of the stack at 5000 K, held it at 3200 K for 4.5 ps, cooled it to 1400 K in 9 ps and then to 100 K, and relaxed it. r²SCAN at 500 eV (PAW, Γ point, dipole correction) then relaxed it for up to 12 steps, towards 0.12 eV/Å. Atoms tagged 0 stayed where the potentials put them, and those tagged 2 moved as one body. The undoped stacks' and crystalline oxides' values were calculated beforehand in the DFT code, with the same PAW files. A threshold shift is the vacuum step of a blank, which is the same stack with a layer of HfO₂, less this stack's.", "check_against_measurements": "This method missed its check: for six elements, differences between mean shifts were 0.32 V off, where 0.25 was allowed and predicting no change gives 0.44. That supports a large change's direction, and not its size. The other quantities are unchecked. No measured shift was compared for Ce. No measured shift was compared for In.", "limits": "There is no silicon channel, gate metal or fixed charge, and the layer was put at the interface by hand. The potentials have no explicit long-range electrostatics. PET-MAD's energies favour large dipoles more than r²SCAN's do, so it probably exaggerates differences between layers. The slab's free faces can set its gap. The melt's height is fixed by an assumed volume for each oxide, which the added thickness mostly repeats.", "note": "This is one small glass. Its step scatters from glass to glass by 0.6 to 1.2 V, depending on the layer, so only the mean of many is a prediction. A state's shares are as the DFT code divides it among the atoms, and another division would give other shares.", "zero_of_the_shifts": "The blank only adds HfO₂ to HfO₂, which should shift nothing, yet its vacuum step lies 0.26 ± 0.05 V from that of the stack with no layer, for an unknown cause. So the zero of these shifts is unsure by about that much, and those from the blank were mostly more negative than the measured ones.", "threshold_shift_of_all_cells_V": {"mean": -0.339, "standard_error": 0.061, "cells": 121, "mean_from_the_stack_with_no_layer": -0.083}, "r2SCAN": {"vacuum_step_hafnia_less_silica_eV": -0.861, "slab_gap_eV": 1.053, "highest_filled_state_shares": {"Si": 0.0, "O": 0.95, "Hf": 0.04, "Ce": 0.0, "In": 0.0}, "lowest_empty_state_shares": {"Si": 0.0, "O": 0.03, "Hf": 0.0, "Ce": 0.97, "In": 0.0}, "threshold_shift_V": -1.16, "largest_force_left_eV_per_angstrom": 0.077, "dopants": {"Ce": {"effective_coordination_number": 4.52, "oxygen_bond_angstrom": 2.203, "share_of_its_oxygens_on_Si": 0.68, "share_of_its_oxygens_on_Hf": 0.42}, "In": {"effective_coordination_number": 5.1, "oxygen_bond_angstrom": 2.146, "share_of_its_oxygens_on_Si": 0.62, "share_of_its_oxygens_on_Hf": 0.31}}, "Si_O_Si_bridges": 38, "oxygens_on_one_Si": 20, "O_O_bonds": 0}, "structure_from_the_learned_potentials": {"cell_angstrom": [10.5, 10.5, 29.0], "elements": "Si O O Si O O Si O O O O O O O O O O O Si Si O Si O O O O Si Si O O Si O O Si Si O Si O Si Si O O O O Si Si O O O O O O O Si Si O O O Si Si Si O O Si O O O Si O O O Si O Hf Hf O Hf O O O Hf O O Hf O O O O O O Hf Hf Hf O O O O Hf O Hf Hf O O Hf Hf O O Hf O Hf Hf O Hf O Hf O Hf O O O O O Hf O O Hf O O O Hf O O O O O O O O O O O Hf O Hf O O O O Ce O In O O O O In O Ce O O Ce Ce O In O In", "tags": "1101100101110010011011110110010001000101000001111001001000110110100010101112221221122122211212112222111212211222211211112211221211212112212211121111111111111111111111", "positions_angstrom": [[7.319, 0.924, 13.738], [3.553, 6.785, 9.63], [6.627, 9.704, 5.286], [2.261, 10.473, 10.591], [7.71, 5.968, 12.762], [6.718, 4.893, 7.48], [4.509, 2.993, 8.193], [5.92, 2.859, 9.039], [7.6, 8.615, 7.578], [2.356, 0.046, 12.225], [7.983, 7.449, 16.697], [6.643, 10.28, 9.49], [5.556, 5.339, 5.143], [1.045, 4.351, 5.804], [3.665, 10.023, 9.848], [8.348, 3.036, 8.143], [1.243, 9.675, 5.417], [7.675, 4.522, 10.073], [1.275, 4.937, 11.78], [0.204, 8.68, 6.193], [7.965, 1.72, 19.132], [5.681, 3.452, 14.624], [10.477, 9.508, 13.018], [1.105, 9.4, 10.232], [4.457, 6.346, 7.262], [10.07, 7.231, 9.749], [3.836, 6.78, 11.253], [7.862, 9.688, 6.363], [9.864, 2.401, 6.106], [5.728, 4.201, 13.183], [4.021, 10.445, 8.303], [7.293, 3.114, 5.695], [2.915, 6.08, 5.17], [0.811, 2.633, 9.713], [3.371, 5.82, 8.325], [4.822, 3.277, 6.614], [7.117, 3.914, 8.724], [9.019, 9.631, 9.606], [1.555, 5.878, 6.059], [6.092, 5.757, 12.833], [3.652, 4.265, 8.743], [3.831, 10.454, 5.182], [1.917, 5.953, 7.64], [3.85, 1.557, 8.392], [6.113, 4.17, 6.141], [1.382, 10.177, 13.494], [5.247, 6.004, 11.47], [1.454, 3.974, 13.077], [6.434, 2.015, 14.533], [1.891, 1.73, 6.035], [5.171, 9.845, 7.321], [4.183, 3.156, 15.091], [8.015, 0.734, 6.851], [0.844, 2.901, 6.54], [1.056, 4.587, 14.54], [9.223, 9.119, 5.685], [2.683, 10.059, 7.467], [0.941, 3.118, 8.153], [10.413, 8.726, 9.361], [7.517, 8.925, 9.194], [2.395, 0.167, 5.98], [10.478, 5.922, 12.039], [7.07, 1.009, 12.141], [8.362, 2.306, 6.672], [9.872, 2.038, 10.164], [4.749, 7.971, 5.264], [0.517, 7.113, 5.802], [4.431, 6.442, 5.648], [7.208, 7.664, 10.082], [0.293, 8.938, 7.8], [1.102, 4.031, 10.48], [5.069, 9.499, 5.722], [9.686, 5.566, 18.285], [6.046, 2.193, 19.617], [9.224, 0.287, 18.488], [3.675, 9.061, 22.038], [4.793, 7.313, 22.327], [6.158, 0.31, 23.799], [10.033, 7.654, 15.139], [3.674, 5.566, 22.038], [4.79, 0.312, 22.324], [10.235, 7.352, 20.186], [4.825, 5.763, 18.078], [7.456, 9.055, 23.427], [3.675, 2.064, 22.036], [3.684, 7.598, 16.064], [8.926, 5.559, 22.038], [6.202, 2.056, 21.84], [8.6, 0.306, 23.849], [3.836, 0.139, 15.977], [8.895, 7.456, 18.581], [2.208, 9.06, 23.431], [1.059, 5.617, 19.552], [3.351, 3.814, 23.85], [2.292, 7.294, 19.923], [4.912, 3.764, 20.265], [8.6, 3.804, 23.848], [4.79, 3.815, 22.324], [8.605, 7.308, 23.855], [7.453, 2.055, 23.425], [3.805, 0.185, 18.099], [7.842, 9.392, 18.871], [2.414, 1.723, 17.634], [2.205, 2.062, 23.426], [3.61, 7.278, 18.26], [0.909, 3.812, 23.8], [8.927, 9.055, 22.038], [1.236, 9.055, 19.678], [2.143, 3.941, 19.495], [10.044, 7.307, 22.33], [10.04, 3.807, 22.325], [0.956, 9.051, 21.847], [7.456, 5.556, 23.427], [10.378, 2.071, 18.116], [6.145, 8.894, 19.761], [3.357, 7.314, 23.857], [1.394, 2.14, 19.556], [7.291, 7.03, 19.644], [4.944, 8.936, 18.174], [5.127, 1.697, 18.008], [6.204, 9.054, 21.843], [6.163, 7.308, 23.801], [2.871, 1.855, 15.713], [1.792, 6.288, 17.719], [6.159, 3.81, 23.799], [2.205, 5.563, 23.43], [2.332, 9.024, 17.877], [0.952, 2.056, 21.842], [7.155, 4.083, 19.158], [8.976, 3.599, 18.633], [6.203, 5.558, 21.842], [2.451, 0.315, 19.749], [0.953, 5.556, 21.845], [10.232, 3.78, 20.198], [10.383, 0.257, 20.148], [3.351, 0.314, 23.849], [8.925, 2.055, 22.035], [5.261, 0.262, 20.153], [0.914, 7.307, 23.806], [0.91, 0.312, 23.8], [5.677, 6.799, 14.038], [5.852, 5.499, 19.688], [4.85, 7.325, 20.211], [10.041, 0.306, 22.325], [1.87, 1.474, 10.102], [8.879, 1.352, 13.952], [7.006, 9.908, 14.324], [8.68, 3.552, 16.635], [8.216, 5.584, 15.481], [3.883, 8.07, 12.239], [0.539, 7.492, 13.265], [10.292, 8.944, 18.153], [1.584, 6.108, 14.636], [9.123, 0.275, 16.456], [2.047, 8.865, 14.294], [1.474, 7.704, 16.199], [6.487, 4.487, 15.594], [9.905, 2.191, 15.564], [1.36, 0.939, 14.535], [2.542, 5.924, 11.783], [4.426, 8.488, 14.392], [7.923, 1.274, 10.272], [1.418, 3.449, 15.637], [8.553, 6.259, 10.811], [9.907, 4.54, 14.59], [8.562, 9.094, 15.4]]}, "structure_after_r2SCAN": {"cell_angstrom": [10.5, 10.5, 29.0], "elements": "Si O O Si O O Si O O O O O O O O O O O Si Si O Si O O O O Si Si O O Si O O Si Si O Si O Si Si O O O O Si Si O O O O O O O Si Si O O O Si Si Si O O Si O O O Si O O O Si O Hf Hf O Hf O O O Hf O O Hf O O O O O O Hf Hf Hf O O O O Hf O Hf Hf O O Hf Hf O O Hf O Hf Hf O Hf O Hf O Hf O O O O O Hf O O Hf O O O Hf O O O O O O O O O O O Hf O Hf O O O O Ce O In O O O O In O Ce O O Ce Ce O In O In", "tags": "1101100101110010011011110110010001000101000001111001001000110110100010101112221221122122211212112222111212211222211211112211221211212112212211121111111111111111111111", "positions_angstrom": [[7.164, 0.751, 13.589], [3.492, 6.769, 9.634], [6.627, 9.704, 5.286], [2.288, 10.401, 10.57], [7.578, 5.859, 12.72], [6.718, 4.893, 7.48], [4.509, 2.993, 8.193], [5.922, 2.858, 9.028], [7.6, 8.615, 7.578], [2.359, -0.053, 12.198], [7.79, 7.102, 16.31], [6.679, 10.284, 9.457], [5.556, 5.339, 5.143], [1.045, 4.351, 5.804], [3.703, 9.993, 9.838], [8.348, 3.036, 8.143], [1.243, 9.675, 5.417], [7.66, 4.492, 10.085], [1.224, 4.805, 11.73], [0.204, 8.68, 6.193], [7.561, 1.265, 18.681], [5.585, 3.252, 14.553], [10.449, 9.337, 12.83], [1.159, 9.312, 10.198], [4.457, 6.346, 7.262], [10.073, 7.219, 9.815], [3.73, 6.739, 11.251], [7.862, 9.688, 6.363], [9.864, 2.401, 6.106], [5.719, 4.016, 13.121], [4.021, 10.445, 8.303], [7.293, 3.114, 5.695], [2.915, 6.08, 5.17], [0.834, 2.568, 9.683], [3.371, 5.82, 8.325], [4.822, 3.277, 6.614], [7.117, 3.914, 8.724], [9.036, 9.613, 9.608], [1.555, 5.878, 6.059], [5.956, 5.605, 12.8], [3.652, 4.265, 8.743], [3.831, 10.454, 5.182], [1.917, 5.953, 7.64], [3.85, 1.557, 8.392], [6.113, 4.17, 6.141], [1.334, 9.98, 13.387], [5.057, 5.824, 11.464], [1.53, 3.792, 12.955], [6.329, 1.805, 14.477], [1.891, 1.73, 6.035], [5.171, 9.845, 7.321], [4.079, 2.945, 14.959], [8.015, 0.734, 6.851], [0.844, 2.901, 6.54], [1.045, 4.297, 14.434], [9.223, 9.119, 5.685], [2.683, 10.059, 7.467], [0.941, 3.118, 8.153], [10.424, 8.698, 9.362], [7.538, 8.915, 9.191], [2.395, 0.167, 5.98], [10.326, 5.634, 11.978], [6.806, 0.951, 12.016], [8.362, 2.306, 6.672], [9.883, 2.022, 10.161], [4.749, 7.971, 5.264], [0.517, 7.113, 5.802], [4.431, 6.442, 5.648], [7.209, 7.66, 10.087], [0.293, 8.938, 7.8], [1.226, 3.956, 10.401], [5.069, 9.499, 5.722], [9.277, 5.136, 17.881], [5.664, 1.772, 19.251], [8.886, -0.151, 18.122], [3.273, 8.605, 21.708], [4.39, 6.857, 21.997], [5.755, -0.146, 23.469], [9.857, 7.332, 14.773], [3.272, 5.11, 21.708], [4.388, -0.144, 21.994], [9.849, 6.906, 19.856], [4.401, 5.244, 17.796], [7.054, 8.599, 23.097], [3.273, 1.608, 21.706], [3.379, 7.223, 15.902], [8.523, 5.103, 21.708], [5.8, 1.6, 21.51], [8.198, -0.15, 23.519], [3.668, -0.254, 15.753], [8.562, 7.032, 18.243], [1.805, 8.604, 23.101], [0.687, 5.167, 19.244], [2.949, 3.358, 23.52], [1.921, 6.842, 19.659], [4.543, 3.31, 19.942], [8.198, 3.348, 23.518], [4.388, 3.358, 21.994], [8.203, 6.852, 23.525], [7.05, 1.599, 23.095], [3.464, -0.29, 17.998], [7.531, 8.943, 18.564], [2.025, 1.21, 17.464], [1.802, 1.606, 23.096], [3.279, 6.809, 17.989], [0.506, 3.356, 23.47], [8.525, 8.599, 21.708], [0.871, 8.599, 19.413], [1.752, 3.489, 19.233], [9.642, 6.851, 22.0], [9.638, 3.351, 21.995], [0.554, 8.594, 21.517], [7.053, 5.1, 23.097], [10.028, 1.648, 17.832], [5.836, 8.409, 19.441], [2.954, 6.858, 23.527], [1.012, 1.68, 19.3], [6.916, 6.57, 19.241], [4.642, 8.491, 17.871], [4.601, 1.398, 17.664], [5.801, 8.598, 21.513], [5.761, 6.852, 23.471], [2.877, 1.593, 15.712], [1.416, 5.883, 17.448], [5.756, 3.354, 23.469], [1.802, 5.106, 23.1], [2.031, 8.644, 17.661], [0.55, 1.6, 21.512], [6.767, 3.615, 18.795], [8.598, 3.15, 18.274], [5.801, 5.101, 21.512], [2.094, -0.152, 19.592], [0.551, 5.1, 21.515], [9.809, 3.367, 19.86], [9.996, -0.194, 19.812], [2.949, -0.143, 23.519], [8.522, 1.599, 21.705], [4.874, -0.178, 19.753], [0.511, 6.851, 23.476], [0.507, -0.144, 23.47], [5.517, 6.609, 14.003], [5.49, 5.032, 19.368], [4.493, 6.874, 19.881], [9.639, -0.15, 21.995], [1.858, 1.381, 10.057], [8.744, 1.13, 13.68], [6.837, 9.711, 14.084], [8.49, 3.112, 16.262], [8.178, 5.221, 15.207], [3.835, 8.026, 12.196], [0.583, 7.293, 13.011], [9.999, 8.489, 17.8], [1.442, 5.848, 14.52], [8.968, -0.122, 16.105], [1.924, 8.629, 14.168], [1.161, 7.424, 16.012], [6.361, 4.286, 15.547], [9.896, 1.832, 15.338], [1.316, 0.708, 14.466], [2.31, 6.029, 11.776], [4.289, 8.333, 14.426], [7.912, 1.264, 10.299], [1.408, 3.151, 15.522], [8.517, 6.217, 10.812], [9.902, 4.123, 14.407], [8.39, 8.738, 15.008]]}, "run_times": ["melt and quench of 2 cells with the learned potential PET-MAD, 64 runs (166 atoms): 2,064 to 6,425 s each on 4 vCPUs (AMD EPYC, Intel Xeon).", "r²SCAN relaxation, 127 runs (166 atoms): 439 to 4,465 s each on 16 vCPUs (AMD EPYC, Intel Xeon).", "HSE06 single point, 4 runs (166 atoms): 802 to 1,595 s each on 16 vCPUs (AMD EPYC, Intel Xeon).", "r²SCAN relaxation, with no result as it passed its time limit: 21,604 s on 16 vCPUs (AMD EPYC)."]}